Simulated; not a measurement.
{"formula": "BaGdAuSe2S", "space_group": "Cmcm", "property": "Bader charges", "method": {"name": "r²SCAN+rVV10, with Bader's analysis of the density", "program": "our DFT code", "known_error": "In our tests on over 100 crystals, our DFT code's and VASP's mean charges of an element differed by 0.01 e in the median, and by about 0.3 e at most, in perchlorates, where our DFT code's match a calculation with all the electrons."}, "notes": ["A Bader charge is not an oxidation state: in a salt it's usually smaller, and in an alloy it also counts how the atoms share the space.", "Our own script averages the atoms' charges, and gives any maximum of the density on a bond between two like atoms of a non-metal or metalloid to those atoms.", "The values leave out spin–orbit coupling.", "The remaining notes are on the crystal's structure and ground state.", "The gap in r²SCAN+rVV10 is typically 20 to 30% too narrow, by our tests.", "r²SCAN+rVV10 can choose the wrong magnetic order, or give one to a crystal that really has none."], "structure": {"cell": {"a": 4.198, "b": 13.956, "c": 10.474}, "sites": [["Ba", "4c", 0, 0.2583, 0.25], ["Gd", "4a", 0, 0, 0], ["Au", "4c", 0, 0.5308, 0.25], ["Se", "8f", 0, 0.3584, 0.551], ["S", "4c", 0, 0.9261, 0.25]], "relaxed_in": "r²SCAN+rVV10", "starting_structure": "a calculated one from the Open Quantum Materials Database"}, "values": {"mean_charges_e": {"Ba": 1.46, "Gd": 1.87, "Au": -0.16, "Se": -1.06, "S": -1.05}, "mean_basin_volumes_Å3": {"Ba": 26.0, "Gd": 16.8, "Au": 22.9, "Se": 31.5, "S": 24.7}}, "ground_state": {"method": "r²SCAN+rVV10", "program": "our DFT code", "energy_above_hull_meV_per_atom": 13, "magnetic_order": "antiferromagnetic"}, "run_times": {"this_property": ["Our DFT code, r²SCAN+rVV10 single point with Bader charges (24 atoms, 72 k-points, spin-polarised): 3.4 min on 16 vCPUs (Intel Xeon)."]}}